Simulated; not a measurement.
{"formula": "CoSi64", "space_group": "R-3m", "property": "band gap and magnetic moments under pressure", "method": {"name": "r²SCAN, from cells of slightly less and more volume with the shape and atoms relaxed, at 0 K", "program": "dft", "known_error": "In our tests of r²SCAN on nine mostly stiff crystals without moments, the gap's dE/d ln V was on average 1.0 eV from the measured one and its dE/dP 7 meV per GPa, though a soft crystal's error per GPa can be many times that, and those tests say nothing of a magnet's slopes."}, "notes": ["The remaining notes are on the crystal's structure and ground state.", "r²SCAN puts the magnetic metals Cr, Fe and Co too low in energy beside many of their compounds, so one that has been made can seem unstable, most of all where that element is among its competing phases.", "In an intermetallic compound, boride, carbide or silicide of a transition metal, the gap in r²SCAN can be too wide as well as too narrow.", "r²SCAN can choose the wrong magnetic order, or give one to a crystal that really has none."], "caution": "Some of these results are doubtful; see the notes after them.", "values": {"gap_slope_with_pressure_meV_per_GPa": -9.9, "gap_slope_with_log_volume_eV": 0.97, "least_direct_gap_slope_with_log_volume_eV": null, "log_moment_slope_with_log_volume": null, "hydrostatic_bulk_modulus_GPa": 97.4}, "structure": {"cell": {"a": 15.419, "c": 18.889}, "sites": [["Co", "3a", 0, 0, 0], ["Si", "6c", 0, 0, 0.1865], ["Si", "6c", 0, 0, 0.3117], ["Si", "18h", 0.0832, 0.9168, 0.3538], ["Si", "18h", 0.0831, 0.9169, 0.4788], ["Si", "18h", 0.0839, 0.9161, 0.8538], ["Si", "18h", 0.0857, 0.9143, 0.9786], ["Si", "18h", 0.1672, 0.8328, 0.0228], ["Si", "18h", 0.1666, 0.8334, 0.1474], ["Si", "36i", 0.0003, 0.2504, 0.8118], ["Si", "36i", 0.0002, 0.2501, 0.687]], "relaxed_in": "r²SCAN", "starting_structure": "a calculated one from the Open Quantum Materials Database"}, "ground_state": {"method": "r²SCAN", "program": "dft", "energy_above_hull_meV_per_atom": 44, "band_gap_eV": 0.34, "magnetic_order": "ferromagnetic", "kind_of_order_is_decided_in_this_method": false}, "notes_on_the_results": {"notes": ["With 1% less and more volume (steps of 0.01 in ln V), and the shape and atoms relaxed, in the same magnetic order, the pressure changes by +0.99 and −0.95 GPa, which is a bulk modulus of 97.4 GPa. Each 1% of volume changes a by 0.33% and c by 0.34%.", "The r²SCAN gap changes by −10 meV when squeezed and by +9 meV when stretched, so dE/d ln V is 0.97 eV and dE/dP is −9.9 meV per GPa.", "The least direct gap is given no slope, since the cell folds the bands of a smaller one.", "The moments are too weak for a slope, at 0.023 μB per atom. From the squeezed cell to the stretched one, the integral of the spin density's size is 0.023, 0.023 and 0.023 μB per atom.", "A slope of under 1 eV in the volume is within the method's error, so even its sign is unsure.", "The remaining notes are on the crystal's structure and ground state.", "The magnetic order is undecided, since the lowest states are too close to rank with confidence. The spins lie 10.9 Å or more apart and hardly couple, so they would be paramagnetic at all but the lowest temperatures.", "The gap depends on the order: in r²SCAN and on the same k-points, another state, with opposed spins and no net moment, has a gap that is 0.06 eV wider."]}, "run_times": {"this_property": ["r²SCAN relaxation in a fixed cell, 5 runs (65 atoms, 32 k-points, spin-polarised): from 22 s (1 step) to 55 s (3 steps) on 16 vCPUs (AMD EPYC), summing to 3.5 min.", "r²SCAN single point with band energies, 3 runs (65 atoms, 32 k-points, bands at 36 k-points, spin-polarised): 74 to 75 s each on 16 vCPUs (AMD EPYC), summing to 3.7 min.", "Together these used 1.9 vCPU-hours."]}}